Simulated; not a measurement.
{"formula": "Cs2AgGa3F12", "space_group": "R-3m", "property": "electric field gradients and quadrupole couplings", "method": {"name": "r²SCAN", "program": "dft", "known_error": "In our tests on 74 crystals, 83 quadrupole couplings of various elements lay typically 10% from the measured ones, and within 25% four times in five, though small ones can be far off."}, "notes": ["The gradients are for atoms at rest. Vzz is the tensor's principal value of largest size. A coupling is the size of eQVzz/h, for the isotope's tabulated quadrupole moment Q (Stone, IAEA, INDC(NDS)-0833, 2021). A site's number counts its element's sites in the structure's order.", "The remaining notes are on the crystal's structure and ground state.", "r²SCAN puts Cu's and Ag's filled d levels too high, so such a compound's gap is typically 1 to 2 eV too narrow, and can close."], "structure": {"cell": {"a": 7.357, "c": 18.284}, "sites": [["Cs", "6c", 0, 0, 0.3836], ["Ag", "3a", 0, 0, 0], ["Ga", "9d", 0.5, 0, 0.5], ["F", "18h", 0.1274, 0.8726, 0.1649], ["F", "18h", 0.1642, 0.8358, 0.7331]], "relaxed_in": "r²SCAN", "starting_structure": "a calculated one from the Alexandria database"}, "values": {"sites": {"Cs": {"Vzz_1e21_V_per_m2": -2.27, "asymmetry": 0.0, "isotope": "133Cs", "quadrupole_coupling_size_MHz": 0.188, "highest_NQR_line_MHz": 0.04}, "Ag": {"Vzz_1e21_V_per_m2": 4.1, "asymmetry": 0.0}, "Ga": {"Vzz_1e21_V_per_m2": -8.41, "asymmetry": 0.09, "Vzz_axis": "along c (towards a neighbouring F)", "isotope": "69Ga", "quadrupole_coupling_size_MHz": 34.8, "highest_NQR_line_MHz": 17.4}, "F1": {"Vzz_1e21_V_per_m2": 12.1, "asymmetry": 0.35}, "F2": {"Vzz_1e21_V_per_m2": 10.1, "asymmetry": 0.25}}}, "ground_state": {"method": "r²SCAN", "program": "dft", "energy_above_hull_meV_per_atom": 0, "magnetic_order": "none"}, "notes_on_the_results": {"notes": ["Among the atoms of Ga, Vzz lies along 3 different directions.", "By Löwdin's projections, Ga's p orbital along the axis of Vzz holds 0.38 electrons, and the two across it 0.36 each on average. These counts move charge from anions to cations, so they compare only between sites with like neighbours, and to about 0.03 electron. In our tests an imbalance of under 0.2 electron followed the gradient poorly."]}, "run_times": {"this_property": ["r²SCAN single point with electric field gradients (18 atoms, 5×5×5 k-mesh): 29 s on 4 vCPUs (Intel Xeon).", "r²SCAN single point (18 atoms, 5×5×5 k-mesh): 34 s on 4 vCPUs (Intel Xeon).", "Together these used 4.2 vCPU-minutes."]}}